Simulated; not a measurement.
{"formula": "Mn5Co", "space_group": "Cmmm", "property": "magnetocrystalline anisotropy and orbital moments", "method": {"name": "r²SCAN with spin–orbit coupling, in the projected form, by second variation, summed by tetrahedra", "program": "dft", "known_error": "On 20 ferromagnetic metals in our tests, given their measured structures and orders, it had the measured easy direction for 16 and the anisotropy constant within a factor of two for 10, but another order can reverse its sign. r²SCAN has no unique form for spins that can tilt. On 60 random magnets with small cells, in the DFT code but with smearing, older PAW data and coarser k-meshes, the spin–orbit part in its multicollinear form, which we trust less, differed from the projected form's by a median of 21%, and had the other sign for 6. In the projected form, second variation came within 10% of self-consistent runs for 56 of the 58 of those that had both."}, "notes": ["These values belong to the calculated collinear order, which may well not be the real one, and another order would have others.", "The remaining notes are on the crystal's structure and ground state.", "r²SCAN puts the magnetic metals Cr, Fe and Co too low in energy beside many of their compounds, so one that has been made can seem unstable, most of all where that element is among its competing phases.", "r²SCAN can give a metal moments that are too large, or that the real one lacks, and can choose the wrong order.", "r²SCAN's large moments on Mn made several metals' volumes over 5% too large in our tests."], "values": {"anisotropy_constant_MJ_per_m3": 0.24, "anisotropy_energy_meV_per_magnetic_atom": 0.021, "easy_axis": "a", "hard_axis": "b", "direction_is_clear_of_the_k_point_error": true, "orbital_moments_μB": {"spins along a": {"Mn3": 0.005, "Mn1": 0.015, "Mn2": 0.01, "Co": 0.058}, "spins along c": {"Mn3": 0.012, "Mn1": 0.015, "Mn2": 0.005, "Co": 0.058}}}, "structure": {"cell": {"a": 4.245, "b": 9.044, "c": 4.243}, "sites": [["Mn", "2a", 0, 0, 0], ["Mn", "4i", 0, 0.3375, 0], ["Mn", "4j", 0, 0.1667, 0.5], ["Co", "2c", 0.5, 0, 0.5]], "relaxed_in": "r²SCAN", "starting_structure": "a calculated one from the Alexandria database"}, "ground_state": {"method": "r²SCAN", "program": "dft", "energy_above_hull_meV_per_atom": 52, "magnetic_order": "antiferromagnetic"}, "notes_on_the_results": {"notes": ["In the calculated order, spins are opposed in all of the Mn1–Mn2 pairs at 2.58 Å and in none of the Co–Mn3 pairs at 2.60 Å. An element's sites are numbered as they come in the structure. The real crystal's pattern can be another.", "Spin–orbit coupling is added to the collinear state by second variation. In r²SCAN the spin moments within atomic spheres are Mn3 ±3.61, Mn1 ±3.56, Mn2 ±3.62, Co ±1.78 μB. The magnetic atoms are taken to be those of Mn3, Mn1, Mn2 and Co.", "The easiest direction is a. Spins along c cost 0.0207 meV per magnetic atom more, and along b, the hardest, 0.0297. The barrier between the first two is K = 0.245 MJ/m³, to within about 0.014 from the k-points and how they are summed.", "In meV per magnetic atom, the energy along c less that along a is made of +0.0240 from spin–orbit coupling in second variation with smearing, +0.0006 from removing the smearing and −0.0039 from the dipolar fields between the atoms (without a sample's shape). Half the change in each element's spin–orbit energy is Mn +0.0213, Co +0.0027. That splits what two elements cause together equally between them, and would add up to the first part if second order were exact.", "Orbital moments are means over a site's atoms, projected on orthogonalised (Löwdin) atomic orbitals, in second variation, and positive where parallel to the atom's spin.", "The dipolar part is summed over the spin density of the run without spin–orbit coupling. It leaves out each atom's field on itself, taking an atom to be all the points that lie nearest to it.", "In its projected form, r²SCAN sees the spin density only along the direction that is being tested, so a tilt of the spins away from that direction has no exchange field.", "The finest k-mesh has 1,728 points. The directions' energies are summed on it by tetrahedra, which have no smearing but converge more slowly with the k-mesh. The density, the spin and orbital moments and the elements' shares have a Gaussian smearing of 0.1 eV. The PAW data and the cutoff, of 561 eV, are the defaults of the DFT code.", "The anisotropy is for 0 K, and includes the dipolar energy. We haven't tested the orbital moments against measurements. The anisotropy belongs to the distorted crystal, and can be quite different in space group P-62m, with which the relaxation began.", "The remaining notes are on the crystal's structure and ground state.", "The crystal's relaxation began in space group P-62m with 6 atoms in the primitive cell, and didn't keep that symmetry."]}, "run_times": {"this_property": ["r²SCAN single point (12 atoms, 216 k-points, spin-polarised): 14 s on 8 vCPUs (Intel Xeon).", "NumPy and SciPy, dipolar sum over the spin density: 4 s on 8 vCPUs (Intel Xeon).", "r²SCAN single point with force-theorem magnetic anisotropy, continued from the converged state (12 atoms, 216 k-points, 1,728-point k-mesh for the non-self-consistent bands, spin-polarised): 2.7 min on 8 vCPUs (Intel Xeon).", "Together these used 24 vCPU-minutes."]}}